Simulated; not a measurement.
{"formula": "AlVO4", "space_group": "C2/m", "property": "point defect", "of": {"defect": "F on O's site", "site": ["O", "4i", 0.1405, 0, 0.0088]}, "method": {"name": "HSE06 supercell at one k-point, with the atoms held where r²SCAN left them after a search in PBEsol, and corrected for its size", "program": "VASP 6.6.1, with our DFT code for the band gap and the permittivities, and pydefect 0.10.1 for the correction"}, "notes": ["Only the nearest neighbours are listed, so longer bonds may be left out.", "In such a compound of V, HSE06's gap may be too wide as well as too narrow, and the levels' depths err with it.", "The remaining notes are on the crystal's structure and ground state.", "In our tests on thirteen oxides of pentavalent V, the gap in r²SCAN was from 13% narrower than the measured one to 30% wider, and more often wider."], "caution": "Some of these results are doubtful; see the notes after them.", "values": {"host_band_gap_eV": 3.87, "stable_charges": [1, 0], "further_charges_may_be_stable": true, "transition_levels": [{"charges": "+1/0", "above_valence_band_eV": 2.11, "below_conduction_band_eV": 1.76}]}, "structure": {"cell": {"a": 11.665, "b": 3.601, "c": 6.372, "beta": 107.87}, "sites": [["Al", "4i", 0.2053, 0, 0.3179], ["V", "4i", 0.1012, 0, 0.7386], ["O", "4i", 0.0515, 0, 0.3465], ["O", "4i", 0.1405, 0, 0.0088], ["O", "4i", 0.2616, 0, 0.6476], ["O", "4i", 0.3667, 0, 0.3027]], "relaxed_in": "r²SCAN", "starting_structure": "a calculated one from the Alexandria database"}, "ground_state": {"method": "r²SCAN", "program": "our DFT code", "energy_above_hull_meV_per_atom": 11, "magnetic_order": "none"}, "notes_on_the_results": {"notes": ["Charges from +1 to −1 were calculated, in a supercell of 96 atoms whose images lie 9.6 Å apart. There, at one mean-value k-point, away from Γ, VASP relaxed twelve defect structures with PBEsol, and then, with r²SCAN, the best at each charge that the defect held. A relaxation stops, often at its first step in the second functional, once it is predicted to gain under 4 meV more in the first or 8 meV in the second, and that gain is counted. One that runs out of steps may have up to 50 meV left. The size correction (after Kumagai and Oba) uses a static permittivity of 11 to 32 by axis. Of three sites it is on the one that is lowest at a charge of +1, by 0.09 and 0.14 eV in PBEsol. Its other charges were started only there, and on another site its levels may differ. Of the four sites that O has, only three were calculated.", "VASP then ran HSE06 on two of the defect's structures and on the perfect cell, with the atoms held. Those are the states that were stable in r²SCAN or might become so, and the hybrid hasn't tested any other charge. The valence-band top is the perfect cell's highest level, moved by r²SCAN's step from its k-point to the true top, and the gap of 3.9 eV is HSE06's by our DFT code.", "As the Fermi level rises through the gap, the defect's charge goes from +1 to 0. (+1/0) lies 2.11 eV above the valence-band top and 1.76 eV below the conduction-band bottom. No negative state was found to be stable in the gap.", "Counting from the valence-band top, the study from r²SCAN's energies, in the same gap, has (+1/0) at 2.48 eV.", "At a charge of +1, it has 1 Al at 1.84 Å and 1 V at 1.94 Å, where O had 1 V at 1.64 Å and 1 Al at 1.88 Å. At a charge of 0, with one unpaired electron and 80% of the atoms' spin on one V, it has 1 Al at 1.82 Å and 1 V at 1.97 Å, where O had 1 V at 1.64 Å and 1 Al at 1.88 Å.", "At a charge of +1, HSE06 leaves a force of 0.9 eV/Å, net of any in the perfect cell, on an atom, so that state might gain up to some tenths of an eV by relaxing.", "At a charge of −1 the extra electrons spread widely from each of the search's usual starting structures that settled in PBEsol, whose conduction band lies too low. A DX centre isn't ruled out.", "The remaining notes are on the crystal's structure and ground state.", "The crystal lies 11 meV per atom above another structure of this formula, one from the Materials Project in space group P-1."], "on_the_method": {"known_error": "Twenty donors' levels were 0.13 eV from measured ones on average, but the eight deeper than 0.1 eV were 0.3 off and the worst 1.2."}}, "run_times": {"this_property": ["Our DFT code, r²SCAN single point (12 atoms, 80 k-points): 7 s on 4 vCPUs (Intel Xeon).", "Our DFT code, HSE06 single point with band energies (12 atoms, 80 k-points, bands at 8 k-points): 76 s on 16 vCPUs (Intel Xeon).", "Our DFT code, r²SCAN single point with band energies (12 atoms, 196 k-points, bands at 4 k-points): 13 s on 4 vCPUs (Intel Xeon).", "Our DFT code, r²SCAN DFPT Γ-point phonons, permittivity and Born charges with their ground state (12 atoms, 120 k-points, further k-points of its own for the field's response): 20 s on 16 vCPUs (AMD EPYC).", "pydefect, finite-size charge corrections, 13 runs: 2 s each on 4 vCPUs (Intel Xeon), summing to 26 s.", "Its runs, timed or not, include those on the perfect crystal, and the semilocal search for the defect's structures."]}}